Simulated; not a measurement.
{"material": "amorphous Zr₄₂Ta₃₀Ca₂₀Mg₈", "family": "amorphous metals", "design": {"base": "Zr", "second": "Ta", "second_percent": 30, "third": "Ca", "third_percent": 20, "fourth": "Mg", "fourth_percent": 8}, "nominal_atomic_percent": {"Ca": 20.0, "Mg": 8.0, "Ta": 30.0, "Zr": 42.0}, "method": "The learned potential PET-MAD-S 1.6 cooled 6 melts of about 100 atoms (starting temperature 2400 to 2700 K) at 26 to 30 K/ps, with its pressure corrected to DFT's, to 45% of their starting temperature, and then to 300 K in a few ps. r²SCAN then relaxed each glass's atoms and volume at 0 K. So fast a quench leaves more disorder than a real glass has, and the composition may really crystallise or unmix. VASP then calculated the cells in r²SCAN at one k-point, without spin. A cell counts as relaxed if no force is over 0.15 eV/Å. For the moduli, our DFT code relaxed the atoms of each cell further, to a tolerance of 0.01 eV/Å, in r²SCAN at one k-point, at VASP's volume and with spin treated as in VASP. In the cells that gave moduli, atoms moved by up to 0.80 Å, so some of the moduli are of a slightly different structure from the other values'. Our DFT code then relaxed the atoms again under each of six strains, at ±1%. A cell gives no moduli if an atom then moves by over 0.15 Å. The cells that stay elastic may be stiffer than the others. One k-point is coarse for a metal, so a finer mesh could move the moduli either way. The moduli are Voigt's averages, an upper bound. Neighbours are counted within the mean of their solid-angle shells, and their means are over the atoms. The mean bond length averages each kind of bond's median. In the list of neighbours alone, the pairs of Ca with any metal are instead counted up to the first minimum in each pair's radial distribution function, pooled over our metallic glasses: 5.02 Å for Ca–Ca, 4.54 Å for Ca–Mg, 4.22 Å for Ca–Ta and 4.56 Å for Ca–Zr. Those minima are broad, and cutoffs that were 0.1 Å shorter would lower the count around Ca by 3%. The longest of those pairs needn't touch. The solid-angle shells leave out a large atom's furthest neighbours, so the mean coordination number is under this list's average of 12.7, and the mean bond length is shorter than it would be over this list's pairs. Counts up to those minima weren't in the check against measurements. The formation energy is from the elements' crystals and molecules, whose runs had their own cutoff and k-meshes, with no correction.", "check_against_measurements": {"summary": "Against measurements on amorphous metals, this method's mean error, and its root-mean-square error in a change, were: density 3% high and 9% (31 cases); Young's modulus 9% low and 17% (58 cases, and 2 with no value). Over amorphous materials of all sorts, they were 1% high and 2% for 50 bond lengths, and 1% high and 13% for 53 coordination numbers. No formation energy or thermal conductivity was compared. Magnetisations were compared almost only for alloys rich in Fe, Co and Ni. The spins start parallel, so a dilute alloy can keep a moment here and really be no ferromagnet, as Co₄₅Y₅₅ did, with 0.12 T. Moduli for which DFT relaxed the atoms under strain, as here, weren't compared with measurements. In those that were, a learned potential proposed how the atoms shift, which relaxes them less fully, and so gives stiffer values. So this record's method is probably further below measured moduli, on average, than that comparison shows.", "properties": {"density": {"bar": "missed, with an error in a change of 9%, against a bar of 5.5% and 80% for predicting no change", "least_change_taken_as_resolved": "10%"}, "Young's modulus": {"bar": "unchecked", "least_change_taken_as_resolved": "22%"}}}, "caution": "Some of these results are doubtful; see the notes after them.", "density_g_per_cm3": {"mean": 6.784, "standard_error": 0.025, "cells": 6}, "youngs_modulus_gpa": {"mean": 44.342, "standard_error": 2.417, "cells": 4}, "mean_coordination": {"mean": 12.093, "standard_error": 0.039, "cells": 6}, "mean_bond_length_angstrom": {"mean": 3.249, "standard_error": 0.005, "cells": 6}, "formation_energy_ev_per_atom": {"mean": 0.276, "standard_error": 0.008, "cells": 6}, "reuss_lower_bound_on_youngs_modulus_gpa": 42.132, "neighbours": {"Ca": {"Ca": {"number": 6.067, "median_distance_angstrom": 3.835}, "Mg": {"number": 1.742, "median_distance_angstrom": 3.445}, "Ta": {"number": 1.867, "median_distance_angstrom": 3.448}, "Zr": {"number": 4.517, "median_distance_angstrom": 3.613}}, "Mg": {"Ca": {"number": 4.354, "median_distance_angstrom": 3.445}, "Mg": {"number": 1.208, "median_distance_angstrom": 3.167}, "Ta": {"number": 1.979, "median_distance_angstrom": 3.1}, "Zr": {"number": 4.146, "median_distance_angstrom": 3.226}}, "Ta": {"Ca": {"number": 1.244, "median_distance_angstrom": 3.448}, "Mg": {"number": 0.528, "median_distance_angstrom": 3.1}, "Ta": {"number": 4.156, "median_distance_angstrom": 2.881}, "Zr": {"number": 5.8, "median_distance_angstrom": 3.061}}, "Zr": {"Ca": {"number": 2.151, "median_distance_angstrom": 3.613}, "Mg": {"number": 0.79, "median_distance_angstrom": 3.226}, "Ta": {"number": 4.143, "median_distance_angstrom": 3.061}, "Zr": {"number": 5.675, "median_distance_angstrom": 3.22}}}, "notes_on_the_results": {"known_limit": "A later test found that the cells of amorphous Zr₄₂Ta₃₀Ca₂₀Mg₈ have partly unmixed. On average, Ca is 45% of the atoms in a cell's richer half and 2% in the other, where a random mix would give about 27% and 13%. The means over the cells may therefore depend on their size, and needn't be a uniform film's.", "remarks": ["Cell 2 gave no elastic constants. An atom moved by over 0.15 Å under a strain of 1%, which doesn't count as elastic.", "Cell 4 gave no elastic constants. An atom moved by over 0.15 Å under a strain of 1%, which doesn't count as elastic."]}, "run_times": ["tight r²SCAN relaxation in our DFT code, 6 runs (100 atoms): 61 to 219 s each on 16 vCPUs (AMD EPYC, Intel Xeon).", "r²SCAN relaxations in our DFT code at a strain of each sign, 29 runs (100 atoms): 79 to 402 s each on 16 vCPUs (AMD EPYC, Intel Xeon)."]}